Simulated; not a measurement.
{"formula": "BaTi8O16", "space_group": "C2/c", "property": "effective masses", "method": {"name": "r²SCAN+U without spin–orbit coupling or phonons, as the bare bands' conductivity masses, averaged over each edge's carriers at 300 K", "program": "The DFT code and BoltzTraP2 26.3.1"}, "notes": ["A carrier's mass is the harmonic mean over directions.", "The distance to the next band is the least at one k-point, among the states within 0.1 eV of the edge.", "The masses are averaged over magnetic domains.", "The moments are held in their order, which a real crystal may have lost at 300 K. Another order, even of nearly the same energy, can halve or double a heavy mass.", "Values are capped at 50 mₑ. A heavier mass is only rough, and the interpolation's noise can make it far too light.", "The calculated cell is nearly 8 copies of a smaller one. That folds the bands, so the next band can be the same one, brought from another wavevector.", "These masses can depend strongly on the U, and with the same U two codes differed by a quarter in one of our tests. Real carriers in such a crystal may hop as small polarons, which are left out.", "The remaining notes are on the crystal's structure and ground state.", "r²SCAN+U can choose the wrong magnetic order, or give one to a crystal that really has none.", "A U can give moments to a compound with one d electron that really has none, as it does the metal SrVO₃, and VO₂, whose ions really pair."], "caution": "Some of these results are doubtful; see the notes after them.", "values": {"electron_mass_mₑ": 8.0, "electron_masses_by_direction_mₑ": {"along b": 4.1, "at 15° from a": 9.6, "at 15° from the normal to the ab plane": 37}, "electron_density_of_states_mass_mₑ": 9.4, "effective_density_of_conduction_states_at_300_K_per_cm3": 7.2e+20, "distance_to_the_next_conduction_band_of_its_spin_eV": 0.0, "hole_mass_mₑ": "over 50", "hole_masses_by_direction_mₑ": {"along b": 28, "at 16° from the normal to the bc plane": "over 50", "at 16° from c": "over 50"}, "hole_density_of_states_mass_mₑ": 20, "effective_density_of_valence_states_at_300_K_per_cm3": 2.3e+21, "distance_to_the_next_valence_band_of_its_spin_eV": 0.0}, "structure": {"cell": {"a": 20.043, "b": 5.958, "c": 14.206, "beta": 133.7}, "sites": [["Ba", "4e", 0, 0.1285, 0.25], ["Ti", "8f", 0.0867, 0.3678, 0.0758], ["Ti", "8f", 0.0937, 0.1208, 0.5907], ["Ti", "8f", 0.2311, 0.3754, 0.8902], ["Ti", "8f", 0.2442, 0.1246, 0.3981], ["O", "8f", 0.0234, 0.1273, 0.9493], ["O", "8f", 0.0251, 0.378, 0.4537], ["O", "8f", 0.1421, 0.1386, 0.2143], ["O", "8f", 0.1473, 0.3877, 0.7112], ["O", "8f", 0.1791, 0.3727, 0.4091], ["O", "8f", 0.1801, 0.1222, 0.9072], ["O", "8f", 0.1903, 0.1223, 0.5872], ["O", "8f", 0.1928, 0.371, 0.0934]], "relaxed_in": "r²SCAN+U (U = 1.4 eV on Ti)", "starting_structure": "a calculated one from the Materials Project"}, "ground_state": {"method": "r²SCAN+U", "program": "dft", "energy_above_hull_meV_per_atom": 3, "magnetic_order": "antiferromagnetic"}, "notes_on_the_results": {"notes": ["Holes: 28.1 mₑ along b, 110 at 16° from the normal to the bc plane and 170 at 16° from c, with a harmonic mean of 59. Their density-of-states mass, with all bands and valleys, is 20.2 mₑ. At the edge's own wavevector, the next band of its spin lies 0.01 eV lower. Among the states within 0.1 eV of the edge, that vertical distance falls to zero.", "The gap of these bands, 0.63 eV, is well under HSE06's, 1.29, but HSE06 can overstate the gaps of such compounds, so either may be the nearer.", "A check of the slopes at some points suggests that the interpolation makes the electrons about 9% too heavy.", "The remaining notes are on the crystal's structure and ground state.", "The crystal's relaxation began in space group C2 with 50 atoms in the primitive cell, and ended within 0.03 Å of the higher symmetry of space group C2/c."], "on_the_method": {"known_error": "We have no test on magnets or on bands as narrow as its electrons' and holes', whose masses depend strongly on the functional and the U, and whose real carriers often hop as small polarons."}}, "run_times": {"this_property": ["r²SCAN+U single point with band energies, 8 runs (100 atoms, 40 k-points, spin-polarised): from 6.1 min (bands at 2 k-points) to 31 min (bands at 192 k-points) on 16 vCPUs (AMD EPYC), summing to 2.6 h.", "BoltzTraP2, band interpolation and Boltzmann transport (100 atoms, 52 bands, 231 irreducible k-points): 8 s on 4 vCPUs (AMD EPYC).", "Together these used 41 vCPU-hours."]}}